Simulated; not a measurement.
{"formula": "La3Fe4Si4", "space_group": "I-43m", "property": "magnetic moments under pressure", "method": {"name": "r²SCAN, from cells of slightly less and more volume with the shape and atoms relaxed, at 0 K", "program": "dft", "known_error": "In our tests of r²SCAN on three strongly magnetic metals, the net moment's fall with pressure was within 12% of the measured one in two of them, but three times too small in YFe₂, and in 29 crystals whose d ln m/d ln V was 1 or more, another meta-GGA found no magnetic order in half, and typically differed by a factor of two in the rest."}, "notes": ["The remaining notes are on the crystal's structure and ground state.", "r²SCAN puts the magnetic metals Cr, Fe and Co too low in energy beside many of their compounds, so one that has been made can seem unstable, most of all where that element is among its competing phases.", "r²SCAN can give a metal moments that are too large, or that the real one lacks, and can choose the wrong order."], "caution": "Some of these results are doubtful; see the notes after them.", "structure": {"cell": {"a": 7.464}, "sites": [["La", "6b", 0, 0.5, 0.5], ["Fe", "8c", 0.1266, 0.1266, 0.1266], ["Si", "8c", 0.3096, 0.3096, 0.3096]], "relaxed_in": "r²SCAN", "starting_structure": "a calculated one from the Alexandria database"}, "values": {"log_moment_slope_with_log_volume": 1.2, "hydrostatic_bulk_modulus_GPa": 87.8}, "ground_state": {"method": "r²SCAN", "program": "dft", "energy_above_hull_meV_per_atom": 109, "magnetic_order": "antiferromagnetic"}, "notes_on_the_results": {"notes": ["With 2% less and more volume (steps of 0.02 in ln V), and the shape and atoms relaxed, in the same magnetic order, the pressure changes by +1.82 and −1.69 GPa, which is a bulk modulus of 87.8 GPa.", "The integral of the spin density's size, which is 1.06 μB per atom, changes by −2.48% when squeezed and by +2.32% when stretched, so d ln m/d ln V is 1.20.", "A small strain leads to a lower energy, so the structure may be unstable, and these results are for it with its symmetry kept."]}, "run_times": {"this_property": ["r²SCAN relaxation in a fixed cell, 3 runs (22 atoms, 256 k-points, spin-polarised, 3 steps): 25 to 44 s each on 16 vCPUs, summing to 1.7 min."]}}